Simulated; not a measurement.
{"formula": "RhPdCu6", "space_group": "P4/mmm", "property": "plasma frequency and Fermi velocity", "method": {"name": "r²SCAN", "program": "The DFT code and BoltzTraP2 26.3.1", "known_error": "In our tests on 28 metals, its plasma frequencies missed the measured ones by 13% in the median and were mostly too high, most of all in the magnets Fe and FeSn, at 1.7 and 2.6 times the measured."}, "notes": ["BoltzTraP2 interpolated the bands from 1240 irreducible k-points. The sums over the Fermi surface are at 300 K, without spin–orbit coupling. The plasma frequency is Drude's, unscreened. All electrons are taken to have one mean free path λ, which isn't calculated. Correlations that make electrons heavier are left out."], "values": {"plasma_frequency_eV": 5.26, "rms_fermi_velocity_1e5_m_per_s": 4.56, "resistivity_times_mean_free_path_1e-16_ohm_m2": 9.36, "lowest_plasma_frequency_eV": 5.23, "highest_plasma_frequency_eV": 5.33, "resistivity_times_mean_free_path_along_best_axis_1e-16_ohm_m2": 8.93, "resistivity_times_mean_free_path_along_worst_axis_1e-16_ohm_m2": 9.6}, "structure": {"cell": {"a": 3.653, "c": 7.353}, "sites": [["Rh", "1a", 0, 0, 0], ["Pd", "1b", 0, 0, 0.5], ["Cu", "1c", 0.5, 0.5, 0], ["Cu", "1d", 0.5, 0.5, 0.5], ["Cu", "4i", 0, 0.5, 0.2481]], "relaxed_in": "r²SCAN", "starting_structure": "a calculated one from the Alexandria database"}, "ground_state": {"method": "r²SCAN", "program": "dft", "energy_above_hull_meV_per_atom": 26, "magnetic_order": "none"}, "notes_on_the_results": {"notes": ["The plasma frequency is 5.23 eV in the ab plane and 5.33 along c, with a root mean square of 5.26. On their own k-mesh, these sums have 0.63 states per eV and atom at the Fermi level.", "The resistivity times λ is 9.60 × 10⁻¹⁶ Ω m² in the ab plane and 8.93 along c, with a harmonic mean of 9.36."]}, "run_times": {"this_property": ["r²SCAN single point with band energies, 2 runs (8 atoms, 432 k-points): 14 s (bands at 90 k-points) and 21 s (bands at 195 k-points) on 4 vCPUs (AMD EPYC).", "r²SCAN single point with band energies, 6 runs (8 atoms, 432 k-points): from 12 s to 13 s (both of those: bands at 320 k-points) on 16 vCPUs (AMD EPYC), summing to 76 s.", "BoltzTraP2, band interpolation and Boltzmann transport, 4 runs (8 atoms, 9 bands): from 15 s (90 irreducible k-points) to 19 s (1,240 irreducible k-points) on 4 vCPUs (AMD EPYC), summing to 66 s.", "Together these used 27 vCPU-minutes."]}}